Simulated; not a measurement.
{"formula": "UTi3S8", "space_group": "C2/m", "property": "orbital make-up of the electronic states", "method": {"name": "r²SCAN+rVV10, with Löwdin's projections of the states", "program": "our DFT code", "known_error": "In our tests on 61 crystals, our DFT code and VASP agreed within 0.05 eV on a centre and 1 point on a share nine times in ten, but another choice of orbitals often changes a share by 10 to 60% of itself, and typically moves a centre by 0.1 eV, or by 0.3 for an early metal's d and 0.7 for a metal's p."}, "notes": ["Our DFT code projects the states on free atoms' orbitals, made orthogonal by Löwdin's method, and our own script averages over energy, so counts and shares are approximate.", "A shell's centre is the mean energy of the middle 80% of its filled states, over all its element's atoms, and its marks are the means around their 10% and 90% points. Its count includes its share of the bonds, so a formally empty shell has one too.", "Energies are from the Fermi level, and states are counted down to −12 eV, or −17 for U 6d, Ti 3d and S 3p. A shell may have gaps between its marks, so its centre is a mean and needn't be a level. Weight in a distant band can pull a mark far out, and the centre too.", "In reality the 5f states of U are much changed by spin–orbit coupling and by correlation, which are left out, so their figures are only a rough guide.", "Densities of states are of both spins, and are converged to about 5%, except beside narrow peaks and in dips. Those at the Fermi level are averaged over about 0.1 eV, so beside a steep edge they take in its tail.", "The rest of the states lies in shells that aren't named, such as most elements' outer s, or in no orbital, as between the atoms. Most metals' empty p shells aren't projected on, so their neighbours' counts and shares take in part of that weight.", "The d shell of U is wide enough to take in part of the neighbours' states, so its weight in the filled states and at the Fermi level can be too high.", "The remaining notes are on the crystal's structure and ground state.", "A partly filled 5f shell has several states in r²SCAN, and a calculation can end in one that is up to 0.1 eV per atom above the lowest, with another gap and another ranking of the magnetic orders.", "The ground state's moments on uranium are the spins alone, without the orbital moments that spin–orbit coupling brings. The real moments on uranium, and their order, may be quite different, or they may vanish.", "r²SCAN puts the filled 5f levels of uranium too high and the empty ones too low, which can close a gap, and then makes its magnetic order unreliable.", "r²SCAN+rVV10 can give a metal moments that are too large, or that the real one lacks, and can choose the wrong order."], "caution": "The crystal's structure or ground state is in some doubt; see the notes after the results.", "structure": {"cell": {"a": 12.334, "b": 7.173, "c": 7.179, "beta": 125.2}, "sites": [["U", "2a", 0, 0, 0], ["Ti", "2b", 0, 0.5, 0], ["Ti", "4e", 0.25, 0.25, 0], ["S", "4i", 0.2582, 0, 0.2393], ["S", "4i", 0.2555, 0, 0.768], ["S", "8j", 0.0078, 0.2678, 0.761]], "relaxed_in": "r²SCAN+rVV10", "starting_structure": "a calculated one from the Alexandria database"}, "values": {"filled_shells": {"U 6d": {"electrons_per_atom": 2.7, "centre_eV": null, "lower_mark_eV": null, "upper_mark_eV": -2.5}, "U 5f": {"electrons_per_atom": 2.9, "centre_eV": -1.28, "lower_mark_eV": -3.2, "upper_mark_eV": -0.3}, "Ti 3d": {"electrons_per_atom": 2.6, "centre_eV": null, "lower_mark_eV": null, "upper_mark_eV": -1.5}, "S 3p": {"electrons_per_atom": 4.5, "centre_eV": -3.28, "lower_mark_eV": -4.9, "upper_mark_eV": -1.7}}, "states_at_the_fermi_level_per_eV_per_atom": 0.39, "mean_states_per_eV_per_atom_in_ranges_from_the_fermi_level": {"−1.5 to 0 eV": 0.23, "−0.3 to 0 eV": 0.27, "0 to 0.3 eV": 0.66, "0 to 1.5 eV": 1.14}, "shares_at_the_fermi_level_percent": {"Ti 3d": 55, "U 5f": 29, "S 3p": 10, "U 6d": 3, "the rest": 3}, "states_at_the_fermi_level_per_eV_per_atom_of_its_element": {"U 6d": 0.15, "U 5f": 1.33, "Ti 3d": 0.85, "S 3p": 0.056}}, "ground_state": {"method": "r²SCAN+rVV10", "program": "our DFT code", "energy_above_hull_meV_per_atom": 73, "magnetic_order": "ferromagnetic", "kind_of_order_is_decided_in_this_method": false}, "notes_on_the_results": {"notes": ["Part of U 6d lies far down, among the s bands, which pull its lower mark down to −13.3 eV, and can pull its centre too, which comes out at −5.77 eV, so neither is given as a value.", "Part of Ti 3d lies far down, among the s bands, which pull its lower mark down to −7.9 eV, and can pull its centre too, which comes out at −3.50 eV, so neither is given as a value.", "Within 1.5 eV of the Fermi level the density of states, per eV and atom and averaged over about 0.1 eV, is highest (1.83) at +1.35 eV. Unaveraged, it is under 0.002, as in a gap or a very light band, from about −0.94 to −0.59 eV.", "The remaining notes are on the crystal's structure and ground state.", "The crystal's structure is within 0.1 Å of space group R-3m.", "The magnetic order is undecided, since the lowest states are too close to rank with confidence.", "Spin–orbit coupling takes the ground state's density of states at the Fermi level from 0.39 to 0.54 per eV per atom. So large a change may come from a sharp peak, and is then unreliable."]}, "run_times": {"this_property": ["Our DFT code, r²SCAN+rVV10 single point with density of states (12 atoms, 7×7×7 k-mesh, 13×13×13 k-mesh for the density of states, spin-polarised): 3.8 min on 16 vCPUs (Intel Xeon)."]}}